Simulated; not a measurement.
{"formula": "HgCl", "space_group": "I4/mmm", "property": "relaxed structure and ground state", "method": {"name": "vdW-DF-cx", "program": "VASP 6.6.1", "in_general": "The crystal is relaxed with density functional theory in VASP, a plane-wave PAW code, using vdW-DF-cx, a nonlocal van der Waals functional, with spin. DFT starts from a learned potential's guess (PET-MAD or PET-OMat) where that lies near the starting structure, and from the starting structure too where the guess goes far. A few collinear magnetic orders are tried wherever a moment survives, and the relaxation keeps the starting symmetry unless such an order lowers it. All this is at 0 K, for perfectly ordered crystals, without zero-point energy, spin–orbit coupling or a Hubbard U. VASP gives the energies, forces and stresses, and our own optimiser moves the atoms and the cell, with the stress corrected for the finite cutoff."}, "structure": {"cell": {"a": 4.439, "c": 10.987}, "sites": [["Hg", "4e", 0, 0, 0.1169], ["Cl", "4e", 0, 0, 0.3399]], "relaxed_in": "vdW-DF-cx", "starting_structure": "a measured one from the Crystallography Open Database", "before_relaxation": {"space_group": "I4/mmm", "cell": {"a": 4.479, "c": 10.905}, "sites": [["Hg", "4e", 0, 0, 0.119], ["Cl", "4e", 0, 0, 0.3356]]}}, "values": {"volume_Å3_per_atom": 27.07, "density_g_per_cm3": 7.24, "formation_energy_eV_per_atom": -0.622, "band_gap_eV": 2.32, "least_direct_gap_eV": 3.03, "magnetic_order": "none"}, "measured": ["Measured at an unlisted temperature: a = 4.479 Å and c = 10.905 Å (Calos et al., Zeitschrift für Kristallographie 187, 305, 1989; COD 9008395). The relaxed volume is 1.0% smaller. In the measured cell, the relaxed fractional coordinates put every atom within 0.05 Å of its measured place."], "notes_on_the_results": {"notes": ["Relaxed HgCl: space group I4/mmm, 4 atoms in the primitive cell, 27.07 Å³ per atom, 7.24 g/cm³", "Neighbours: Hg has 5 Cl (1 at 2.45 and 4 at 3.17 Å) and 1 Hg at 2.57 Å. Cl has 5 Hg (1 at 2.45 and 4 at 3.17 Å).", "The strongest bonds, judged by their lengths, form separate Hg₂Cl₂ groups, and the shortest contact between those is Hg–Cl at 3.17 Å.", "Formation energy: −0.622 eV per atom, from β-Hg (space group I4/mmm; vdW-DF-cx puts this form 13 meV per atom lower than α-Hg) and Cl₂ molecules.", "Magnetism: no moments survive from a start with parallel spins.", "Band gap (vdW-DF-cx): 2.32 eV, indirect, from the zone-boundary point k = (0.5, 0, 0.5) to a point near k = (0, 0, 0.71). The least direct gap is 3.03 eV, at a point near k = (0.02, 0.02, 0.79). Here k is in the reciprocal axes of the conventional cell."]}, "run_times": {"this_calculation": ["VASP, vdW-DF-cx single point (4 atoms, 75 k-points, spin-polarised, light settings): 26 s on 16 vCPUs (AMD EPYC).", "The learned potential PET-OMat, finite-difference Hessian to precondition DFT's relaxation, 2 runs (4 atoms): 11 to 12 s each on 4 vCPUs (AMD EPYC).", "VASP, vdW-DF-cx relaxation, 2 runs (4 atoms): 74 s (75 k-points, 4 steps) and 3.2 min (200 k-points, 3 steps) on 16 vCPUs.", "VASP, vdW-DF-cx single point with band energies (4 atoms, 75 k-points, bands at 103 k-points): 2.2 min on 16 vCPUs (Intel Xeon).", "Together these used 1.9 vCPU-hours."]}}